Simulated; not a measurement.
{"film": "amorphous In–Zn oxide (In:Zn = 1:5)", "defect": "a doubly ionised oxygen vacancy", "series": "Oxygen vacancies in whole cells of amorphous In–Ga–Zn oxides, from film to film", "method": "Plane-wave PAW DFT in our DFT code, at the one k-point (¼, ¼, ¼) and at the film's own fixed lattice. r²SCAN found the structures, with the middle of a smooth cutoff at 330 eV in the searches and then at 540 eV. HSE06, DD-PBE0 and HISS are single points at those structures, at 510 eV. DD-PBE0 has 1/ε∞ = 0.253 of exact exchange, by the film's calculated ε∞, and HISS is a double range-separated hybrid. An even number of electrons was relaxed without spin, and then tested for a lower magnetic state in r²SCAN, but not in the hybrids. \"HSE06, relaxed\" has each structure converged again in HSE06. The search alone was at the k-point (½, ½, ½). A site is named by the metals about its O in the perfect film. A vacancy's site is the O's place that is left over when all O are matched to those by the least movement. The vacancy was relaxed at every O, and again with each near O halfway into it. Further starts came from a learned potential, which relaxed nine hard shakes at every O, and annealed the 16 lowest sites for 16 ps at up to 900 K. The neutral vacancy was relaxed at every O and about the lowest ionised forms, with metals drawn together, but had no anneal of its own, which may raise the level. A neutral form counts only if it keeps its electrons, though one that gives them to the conduction band may lie lower. A minimum or a hop wasn't kept if its atoms that move over 0.5 Å (16 or more, for a neutral form) form a chain across the cell, and so join their own images. A glass can relax for good when it's disturbed. So at low or limiting minima the defect was undone and the film relaxed, and any gain of over 0.05 eV was added back there, and at each minimum that is nearer to that film than to the first. That test can miss a gain, so a low site may still owe some of its depth to one. It can also find a gain that a form hadn't taken, which puts that form too high. A vacancy's O was put back in its own place and in other holes, 24 of them for the lowest sites. A minimum's chain across the cell was counted from the first film. But once the search had ended, up to two refused minima of charge +2 were tested further, if they lay over 0.05 eV under the lowest and had no chain as counted from a film that had relaxed for good. Each was kept if it stayed that low after more tests for a gain, and also after allowing for its change against plain vacancies in a cell four times as large. A gain that those tests found was also added back at any kept minimum that is nearer to its film than to every earlier one. The table's energies are r²SCAN single points at 540 eV on the search's structures. An O's lowest minimum may also be one that the search for hops came upon, and the low sites were searched hardest. The cell's lowest were relaxed again at 540 eV. A linear fit of ours, of the hybrids' energies to interatomic distances, then picked any further minima of charge +2 that a hybrid might put under the lowest, and up to three of those were converged too. One was passed over if it lay in another relaxed film, or if its own or a neighbour's undoing showed a gain in r²SCAN, or by that fit one of over half its depth in a hybrid. No value is the fit's. A formation energy has the Fermi level at the same method's conduction edge, with the atoms at rest, counts O from ½O₂ and H from ½H₂, and has Kumagai and Oba's correction for a charge's images, as the mean over the cell's converged structures at that charge. The level is the Fermi level at which the lowest forms that were found at the two charges tie, wherever they lie in the cell. It's counted from that edge, so one in the gap is negative. Lengths, charges and harmonic wavenumbers are r²SCAN's. In, Ga and Zn count as bonded to O within 2.65, 2.35 and 2.5 Å, and to H within 2.45, 2.2 and 2.25. A bond to O is broken or made if it passes that by 0.15 Å on both sides.", "film's_making": "The film is modelled by 6 cubic, periodic and stoichiometric cells of 150 atoms, with no surface and no hydrogen of their own. A learned potential cooled each from a melt, at 30 K/ps from 1,900 to 700 K, at no pressure. Most compositions were cooled more slowly, but those like this one then tend to crystallise. 2 more of this film's cells were dropped for beginning to crystallise. r²SCAN relaxed the cells to zero pressure, though a cube keeps a shear stress of about 1 GPa, and aged them: it put a vacancy (neutral, and +2) or a proton at each O, or a hydride beside each metal atom, relaxed, undid that and relaxed again, and kept any form that was over 0.04 eV lower with no O–O or metal–metal bond. A wider search can still find lower ones. A sputtered or ALD film isn't made so, and its structure may differ.", "known_errors": "In six cells of different compositions, r²SCAN's search for the ionised vacancy went on with more starts at every O, about 65% more hops and a longer anneal at 1,000 K, which lowered the lowest site in two, by 0.05 and 0.15 eV (2 and 10% of the long-range barrier). None of those cells was of lowered density. A minimum that is nearer to several relaxed films than to the first takes the greatest of their gains, which may be too much. At the search's own sites every method takes r²SCAN's gain, which the lowest has in about a third of the cells. Some of a site's depth in a hybrid may be a gain of the film's that r²SCAN lacks. The remaining tests were of defects at single sites in such films. Forms in five compositions were relaxed again in cells eight times as large, in r²SCAN at the lower cutoff and with no new search. Some bare vacancies then gave their electrons to the band, and fell by 0.4 to 1.5 eV (30% of r²SCAN's gap or more), so the small cell can hold forms that a film wouldn't. They were all three neutral ones whose filled level lay within 0.3 eV of the conduction edge, three of 13 from there to 0.7, and seven of nine at +1 within 0.6, but none of 13 deeper forms. With electrons kept at the defect, 39 levels moved by 0.05 eV (root mean square; 4% of that gap), and 81 formation energies by 0.06, but 20 others, in which more than five atoms move over 0.5 Å, by 0.18 (15%). At the same structures, 16 r²SCAN levels differed in VASP by 0.04 eV, and 40 formation energies by 0.07 (root mean squares; 3 and 5% of the gap). From each method's conduction edge, 29 levels lay on average 0.57 eV higher in r²SCAN than in the RPA with G₀W₀'s edge, and 0.40 higher in HSE06 (19 and 14% of G₀W₀'s gap). DD-PBE0's and HISS's differed from the RPA's by 2 and 5% of it (root mean squares), though their gaps are 17% wider.", "lab_check": "We found no measured thermodynamic level or formation energy of this defect in an amorphous film, so those and their trends with composition are unchecked. In crystalline ZnO, each method makes the vacancy deep, with no stable +1 charge, as is observed. Its filled level's depth there was 32% (1.0 eV) less than its absorption peak's energy in HSE06, which misses our bar of 0.8 eV, and 9 to 11% less in DD-PBE0 and HISS. With no bar set, 53 neutral vacancies' filled levels in amorphous InGaZnO₄ were compared with the mean optical depths of states in two sorts of transistor, which were put down to vacancies only by comparison with DFT. On average HSE06's were 17 and 31% too shallow, DD-PBE0's 36 and 13% too deep, and HISS's within 15%. HSE06's gap of amorphous InGaZnO₄ is 21% under measured ones, and DD-PBE0's and HISS's are 8 to 9% over.", "cell": {"name": "cell 6", "atoms": "In12 Zn60 O78", "side_Å": 12.22, "film's_density_g/cm³": 5.92, "defects_per_cm³": "5e+20"}, "table_in_r²SCAN": {"columns": "the O that was taken out and its metals; after a plain relaxation, the O whose place is vacant, the furthest move of an atom in Å and the energy; and the energy of the lowest minimum that was found with the first O's place vacant. Energies are in eV, over the table's lowest.", "rows": ["72 In2Zn 140 2.2 0.48 1.18", "73 Zn4 73 1.4 0.80 0.79", "74 InZn3 74 0.8 1.11 1.11", "75 Zn4 75 0.9 1.22 1.12", "76 InZn2 85 2.5 1.02 1.41", "77 InZn3 77 1.1 1.32 1.32", "78 In2Zn 131 2.2 0.30 1.71", "79 InZn3 79 0.6 1.50 1.39", "80 Zn4 80 1.0 1.19 0.68", "81 InZn3 81 1.1 0.99 0.85", "82 InZn3 82 0.8 1.95 1.95", "83 Zn4 83 0.6 1.06 0.36", "84 In2Zn2 84 1.4 1.57 1.57", "85 InZn3 85 0.6 1.02 0.88", "86 In2Zn2 140 2.5 0.48 2.74", "87 Zn4 87 1.2 1.03 1.03", "88 Zn4 88 0.8 2.00 2.00", "89 Zn4 90 2.1 1.51 2.25", "90 Zn4 90 1.1 0.86 0.86", "91 Zn4 110 1.6 1.00 1.09", "92 Zn4 92 0.8 1.18 1.18", "93 InZn3 93 0.6 1.41 1.41", "94 Zn4 94 1.0 1.36 1.24", "95 InZn3 95 1.0 1.46 1.46", "96 In2Zn2 96 0.6 1.96 1.50", "97 Zn4 97 0.5 1.62 1.62", "98 In2Zn2 98 1.0 1.95 1.91", "99 InZn3 99 1.0 0.76 0.50", "100 Zn4 121 2.5 0.43 1.43", "101 InZn3 101 1.1 0.94 0.27", "102 Zn4 102 0.7 2.58 2.46", "103 InZn3 103 1.1 1.51 1.02", "104 InZn3 104 1.0 1.52 1.52", "105 InZn3 105 0.7 1.44 1.18", "106 InZn3 106 0.9 0.97 0.97", "107 InZn3 107 1.3 0.90 0.75", "108 InZn3 108 1.4 0.44 0.33", "109 In2Zn2 109 0.6 1.97 1.97", "110 InZn3 110 0.6 1.29 0.77", "111 Zn4 111 1.5 0.41 0.41", "112 In2Zn2 112 1.0 1.44 1.44", "113 In2Zn3 132 2.3 1.36 1.54", "114 Zn4 114 0.8 0.63 0.35", "115 In2Zn2 115 1.1 0.56 0.44", "116 Zn4 116 0.7 1.18 1.18", "117 In2Zn2 117 1.1 1.17 1.17", "118 Zn4 118 1.2 2.16 1.32", "119 InZn3 119 1.0 1.86 1.86", "120 Zn4 120 1.3 0.92 0.82", "121 InZn2 121 1.0 0.43 0.27", "122 InZn3 122 0.6 1.38 0.84", "123 InZn3 123 1.3 1.59 1.59", "124 InZn3 124 1.3 1.87 1.87", "125 In2Zn 125 1.1 1.01 0.32", "126 Zn4 126 1.0 1.85 1.85", "127 Zn4 127 0.9 1.40 1.00", "128 InZn3 128 0.7 0.33 0.08", "129 InZn2 129 0.6 1.82 1.82", "130 Zn4 130 1.2 0.82 0.37", "131 Zn3 131 0.7 0.64 0.30", "132 InZn2 132 0.7 0.93 0.85", "133 InZn3 133 1.1 1.19 1.19", "134 Zn4 120 1.7 0.97 1.26", "135 InZn3 131 2.0 0.58 none", "136 Zn4 136 0.9 1.35 0.99", "137 InZn3 137 1.2 1.55 1.55", "138 InZn3 138 0.7 0.00 0.00", "139 Zn4 139 1.4 1.26 1.22", "140 In2Zn2 140 0.9 0.48 0.41", "141 InZn3 141 1.1 1.66 1.66", "142 InZn3 142 0.5 2.09 1.48", "143 InZn3 143 0.9 1.06 0.63", "144 Zn4 144 0.7 2.00 2.00", "145 In2Zn2 145 0.7 1.02 0.83", "146 InZn3 146 0.9 0.95 0.95", "147 Zn4 147 1.6 0.26 0.24", "148 In2Zn2 148 1.0 1.60 1.60", "149 InZn3 149 0.8 1.34 1.24"], "after_a_plain_relaxation": {"mean_eV": 1.2, "standard_deviation_eV": 0.52, "mean_by_metals_eV": {"In2Zn": "0.60 at 3 sites", "InZn2": "1.05 at 4 sites", "Zn4": "1.22 at 27 sites", "InZn3": "1.23 at 31 sites", "In2Zn2": "1.29 at 11 sites"}}}, "cell's_gap_eV": {"r²SCAN": 0.99, "HSE06": 2.12, "DD-PBE0": 2.84, "HISS": 3.03, "HSE06, relaxed": 2.14}, "lowest_at_charge_+2": [{"site": "O 138 (InZn3)", "its_metals_in_the_perfect_film_(and_how_many_O_each_has)": "Zn at 1.96 Å (4 O), Zn at 2.00 Å (4 O), Zn at 2.12 Å (4 O), In at 2.24 Å (6 O)", "film's_change": {"furthest_move": "O by 1.53 Å", "move_over_0.5_Å": "2 O and 3 Zn", "bonds_broken": "1 In–O and 2 Zn–O", "bonds_made": "2 In–O and 3 Zn–O"}, "atoms_within_3.5_Å_xyz": "O -1.64 -0.32 -1.33; Zn -1.68 1.35 -0.38; In -0.97 -2.21 -0.64; Zn 1.97 -0.46 -1.52; Zn 2.06 0.91 1.25; O -0.73 -2.18 1.55; O -1.48 1.84 1.51; O 0.92 -2.10 -1.67; O 2.89 -0.27 0.10; O 0.80 0.60 -2.75; O -0.51 2.83 -1.15; O 1.39 0.33 2.94; Zn -0.26 1.55 3.06", "formation_energy_eV": {"r²SCAN": 1.73, "HSE06": 1.93, "DD-PBE0": 2.57, "HISS": 2.88, "HSE06, relaxed": 1.96}, "notes": ["Here or in a minimum beside it the film itself has relaxed for good, for which 0.09 eV, from the search, was added to every method's energy."]}, {"site": "O 138 (InZn3)", "its_metals_in_the_perfect_film_(and_how_many_O_each_has)": "Zn at 1.96 Å (4 O), Zn at 2.00 Å (4 O), Zn at 2.12 Å (4 O), In at 2.24 Å (6 O)", "film's_change": {"furthest_move": "O by 0.70 Å", "move_over_0.5_Å": "1 O and 1 Zn", "bonds_broken": "1 In–O and 1 Zn–O", "bonds_made": "1 In–O and 1 Zn–O"}, "atoms_within_3.5_Å_xyz": "Zn -1.71 1.36 -0.42; O -1.97 -0.49 -1.18; In -0.86 -2.24 -0.66; Zn 2.06 0.90 1.28; Zn 2.04 -0.46 -1.54; O -1.48 1.77 1.48; O 0.97 -2.10 -1.68; O 0.71 0.54 -2.72; O -0.97 -2.27 1.46; O 2.87 -0.27 0.12; O -0.51 2.79 -1.15; O 1.28 0.25 2.90; Zn -0.33 1.49 3.08", "formation_energy_eV": {"r²SCAN": 1.74, "HSE06": 1.93, "DD-PBE0": 2.57, "HISS": 2.87, "HSE06, relaxed": 1.97}}, {"site": "O 128 (InZn3)", "its_metals_in_the_perfect_film_(and_how_many_O_each_has)": "Zn at 1.97 Å (4 O), Zn at 1.98 Å (4 O), Zn at 2.09 Å (4 O), In at 2.10 Å (6 O)", "film's_change": {"furthest_move": "O by 1.36 Å", "move_over_0.5_Å": "4 O and 3 Zn", "bonds_broken": "1 In–O and 5 Zn–O", "bonds_made": "9 Zn–O"}, "formation_energy_eV": {"r²SCAN": 1.82, "HSE06": 2.06, "DD-PBE0": 2.72, "HISS": 3.37, "HSE06, relaxed": 2.1}}], "lowest_at_charge_0,_from_205_starts": [{"site": "O 99 (InZn3)", "trapped_electrons": {"of_the_highest_filled_level": "In with 3 O has 22% (and gains 0.81 e), Zn with 3 O has 14% (and gains 0.28 e)", "closest_of_those_metals": "In–Zn at 2.57 Å, against 2.85 in the perfect film"}, "film's_change": {"furthest_move": "O by 1.78 Å", "move_over_0.5_Å": "6 O, 3 Zn and 1 In", "bonds_broken": "3 In–O and 3 Zn–O", "bonds_made": "3 In–O and 6 Zn–O"}, "atoms_within_3.5_Å_xyz": "Zn 1.33 -1.53 0.40; In -1.89 0.91 0.15; O 2.19 0.16 -0.27; Zn -1.43 -1.28 -1.10; O 0.51 -1.73 -1.38; Zn 1.34 1.85 0.28; O -0.49 2.58 0.18; Zn 1.60 -0.18 -2.11; O -1.64 0.39 2.31; O 0.40 -2.23 2.07; O -2.20 -2.26 0.43; Zn -0.12 1.44 2.92; O 1.71 1.73 2.18; O 1.19 1.75 -2.67; Zn -0.16 3.03 -1.70", "formation_energy_eV": {"r²SCAN": 2.71}, "notes": ["Here or in a minimum beside it the film itself has relaxed for good, for which 0.29 eV, from the search, was added to every method's energy."]}, {"site": "O 143 (InZn3)", "trapped_electrons": {"of_the_highest_filled_level": "Zn with 3 O has 16% (and gains 0.43 e), In with 4 O has 15% (and gains 0.55 e)", "closest_of_those_metals": "Zn–In at 2.69 Å, against 3.54 in the perfect film"}, "film's_change": {"furthest_move": "O by 0.70 Å", "move_over_0.5_Å": "1 O and 1 Zn", "bonds_broken": "1 Zn–O"}, "formation_energy_eV": {"r²SCAN": 2.83, "HSE06": 2.63, "DD-PBE0": 2.65, "HISS": 3.03, "HSE06, relaxed": 2.63}}], "level_(+2/0)_from_the_conduction_edge_eV": {"r²SCAN": 0.49, "HSE06": 0.25, "DD-PBE0": -0.06, "HISS": -0.05, "HSE06, relaxed": 0.24}, "methods_agree_on_its_sign": false, "notes": ["The defect was undone at 37 minima of charge +2, and gains of up to 0.29 eV were added back at 21 of all 470."], "run_times": ["rough r²SCAN relaxations of a search, in our DFT code, 101 runs (149 atoms): 71 to 2,101 s each on 4 vCPUs (AMD EPYC, Intel Xeon).", "relaxations with a learned potential, and not DFT, 2 runs (149 atoms): 33 to 69 s each on one shared H100.", "anneals by molecular dynamics, and relaxations with a learned potential, and not DFT, 2 runs (149 atoms): 223 to 264 s each on one shared H100.", "r²SCAN single points at the search's sites, with the search for lower states, in our DFT code, 2 runs (149 atoms): 104 to 2,115 s each on 8 vCPUs (AMD EPYC).", "r²SCAN single points at the search's sites, with the search for lower states, in our DFT code, 4 runs (149 atoms): 71 to 78 s each on one H100.", "r²SCAN relaxation and single point, in our DFT code, 10 runs (149 to 150 atoms): 115 to 590 s each on 8 vCPUs (AMD EPYC, Intel Xeon).", "single points in HSE06, DD-PBE0, HISS, with the search for lower states, in our DFT code, 12 runs (149 to 150 atoms): 496 to 1,901 s each on 16 vCPUs (AMD EPYC, Intel Xeon).", "HSE06 relaxation and single point, in our DFT code, 10 runs (149 to 150 atoms): 268 to 851 s each on 16 vCPUs (AMD EPYC, Intel Xeon).", "rough r²SCAN relaxations of a search, in our DFT code (150 atoms): 28 s on 8 vCPUs (AMD EPYC).", "single points in r²SCAN, HSE06, DD-PBE0, HISS, with the search for lower states, in our DFT code (150 atoms): 3,629 s on 16 vCPUs (AMD EPYC).", "single points in HSE06, with the search for lower states, in our DFT code (150 atoms): 1,256 s on 16 vCPUs (AMD EPYC).", "single points in HSE06, DD-PBE0, HISS, with the search for lower states, in our DFT code, 7 runs (149 atoms): 36 to 75 s each on one H100.", "the whole cell's rough r²SCAN force constants, by finite differences, in our DFT code, 12 runs (149 atoms): 4,626 to 16,796 s each on 4 vCPUs (AMD EPYC, Intel Xeon).", "r²SCAN saddle search and single point, in our DFT code, 9 runs (149 atoms): 163 to 663 s each on 8 vCPUs (AMD EPYC, Intel Xeon).", "HSE06 saddle search and single point, in our DFT code, 4 runs (149 atoms): 462 to 1,055 s each on 16 vCPUs (AMD EPYC, Intel Xeon).", "HSE06 saddle search and single point, in our DFT code, 5 runs (149 atoms): 25 to 41 s each on one H100.", "the whole cell's rough r²SCAN force constants, by finite differences, in our DFT code, 4 runs (149 atoms): 111 to 139 s each on one H100.", "the molecule O₂ in each method, in our DFT code (2 atoms): 44 s on one H200."]}